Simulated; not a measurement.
{"material": "SrTiO₃/BaTiO₃ on NdScO₃(001)", "family": "junctions of perovskite oxides", "design": {"substrate": "NdScO3", "face": "001", "first": "SrTiO3", "second": "BaTiO3"}, "junction": "SrTiO₃/BaTiO₃ on NdScO₃(001)", "structure": "perovskite", "substrate": "NdScO₃", "face": "(001)", "method": {"program": "dft", "version": "0.2.0 for most permittivities and relaxations of superlattices", "settings": "PAW at 520 eV. Each layer is relaxed in r²SCAN as a strained bulk crystal. Its band edges are those of a dielectric-dependent hybrid, which is PBE0 with its share of exact exchange set once to the inverse of the layer's electronic permittivity in r²SCAN. r²SCAN adds the shifts from a finer k-mesh and from spin–orbit coupling. The potentials at the atoms of an r²SCAN superlattice line up the two layers, whose middles are held while the interfaces relax, and the barriers are the mean of its two interfaces'."}, "check_against_measurements": {"summary": "The barrier for holes was compared with five measured junctions (Schafranek et al., 2011; Treske et al., 2015; Baniecki et al., 2017; Kim et al., 2019; Hoffmann et al., 2026), which are too few for a verdict. Two of the five are photoemission values that their authors think 0.3 and 0.4 eV too small, and two more junctions were left out since laboratories disagree. Its mean error was 0.58 eV in a value, more than the measured values' mean size of 0.34 eV, and 0.43 eV in a change between two junctions, which beats predicting no change (0.73 eV) only through one of the five. Two barriers calculated as 1.1 eV were measured as 0.16 and 0.30 eV, and one calculated as −0.54 eV as 0.15 eV. HSE06, which hadn't been chosen beforehand, did better on the same five, with 0.37 eV in a value and 0.16 eV in a change. The barrier for electrons did worse than predicting no change, with a mean error of 1.2 eV on six junctions, whose values were derived from valence offsets and gaps, or from tunnelling fits that their authors call underestimates (Kim et al., 2017 and 2019; Cho et al., 2021). Alloys and the gaps are unchecked.", "properties": {"barrier for holes": {"bar": "missed, with too few cases, an error in a change of 0.43 eV, against a bar of 0.35 and 0.73 for predicting no change, and an error in a value of 0.58 eV, against a bar of 0.17", "least_change_taken_as_resolved": "0.75 eV"}}, "failed": {"barrier for electrons": "an error in a change of 0.83 eV, against a bar of 0.13 and 0.27 for predicting no change"}}, "warnings": "An alloy is one small ordered cell, the interfaces are undoped, and the atoms don't vibrate. Whether a layer could be grown, or would relax its strain, separate or take another structure, is untested. Each bulk layer keeps a centre of inversion, so a ferroelectric is calculated unpolarised. The superlattice's free planes can polarise. In five junctions with a titanate, barring their moves in the plane changed the r²SCAN line-up by up to 0.05 eV. Relaxed in the DFT code's r²SCAN, eleven alloys' lattice constants lay from 0.1% below to 0.8% above the interpolated ones, so an alloy's strains can be out by that much. Two B cations in equal amounts are in rock-salt order, whose gap may be far from a random alloy's. The layers share an AO plane at one interface and a BO₂ plane at the other, and the barriers are the mean of the two. Those planes leave no charge even where the cations' valences differ, so any electron gas is left out.", "definitions": "The barrier for electrons is the second layer's conduction edge less the first's, and that for holes is the first's valence edge less the second's. Of the four methods, the last is the result, and the only one that the check against measurements speaks of. The substrate only sets the lattice in the plane. Strain is positive under tension, against a lattice that in an alloy is interpolated linearly between calculated ones.", "barriers_from_the_first_layer_into_the_second_eV": {"r²SCAN": {"electrons": -0.107, "holes": 0.046}, "HSE06": {"electrons": -0.16, "holes": 0.066}, "dielectric-dependent hybrid": {"electrons": -0.175, "holes": 0.004}, "that hybrid with spin–orbit coupling": {"electrons": -0.179, "holes": 0.0}}, "calculated_alignment": "between straddling and staggered, as one barrier is under 0.1 eV", "layers": [{"material": "SrTiO₃", "is_an_ordered_model_of_an_alloy": false, "strains_along_the_cell_vectors_in_the_plane_percent": [2.88, 2.88], "principal_strains_in_the_plane_percent": [2.88, 2.88], "strain_along_the_growth_percent": -1.72, "mean_bonds_A": {"Ti–O": 1.983}, "mean_B_O_B_angles_degrees": {"in the plane": 174.2, "across the plane": 170.9}, "electronic_permittivity_r2scan": 5.71, "share_of_exact_exchange": 0.175, "orbitals_of_the_edges_r2scan": {"valence": {"O 2p": 0.998}, "conduction": {"O 2p": 0.009, "Ti 3d": 0.991}}, "gap_eV": {"r²SCAN": 2.193, "HSE06": 3.277, "dielectric-dependent hybrid": 3.336, "that hybrid with spin–orbit coupling": 3.332}, "structure_before_relaxing_A": {"symbols": ["O", "O", "O", "O", "O", "O", "O", "O", "O", "O", "O", "O", "Ti", "Ti", "Ti", "Ti", "Sr", "Sr", "Sr", "Sr"], "cell": [[5.683, 0.0, 0.0], [0.0, 5.683, 0.0], [0.0, 0.0, 7.680117]], "positions": [[1.278675, 1.562825, -0.192006], [4.120175, 1.278675, 0.192006], [1.562825, 4.404325, -0.192006], [4.404325, 4.120175, 0.192006], [0.284146, 0.0, 1.920029], [2.557354, 2.8415, 1.920029], [1.278675, 1.562825, 4.032064], [4.120175, 1.278675, 3.648053], [1.562825, 4.404325, 4.032064], [4.404325, 4.120175, 3.648053], [-0.284146, 0.0, 5.760088], [3.125646, 2.8415, 5.760088], [0.0, 0.0, 0.0], [2.8415, 2.8415, 0.0], [0.0, 0.0, 3.840059], [2.8415, 2.8415, 3.840059], [2.8415, 0.0, 1.920029], [0.0, 2.8415, 1.920029], [2.8415, 0.0, 5.760088], [0.0, 2.8415, 5.760088]]}, "structure_after_relaxing_A": {"symbols": ["O", "O", "O", "O", "O", "O", "O", "O", "O", "O", "O", "O", "Ti", "Ti", "Ti", "Ti", "Sr", "Sr", "Sr", "Sr"], "cell": [[5.683, 0.0, 0.0], [0.0, 5.683, 0.0], [0.0, 0.0, 7.677525]], "positions": [[1.420676, 1.420821, 7.575901], [4.262176, 1.420679, 0.101623], [1.420824, 4.262321, 7.575901], [4.262324, 4.262179, 0.101623], [0.152144, 1.4e-05, 1.919381], [2.689356, 2.841514, 1.919381], [1.420676, 1.420821, 3.940386], [4.262176, 1.420679, 3.737139], [1.420824, 4.262321, 3.940386], [4.262324, 4.262179, 3.737139], [5.530856, -1.4e-05, 5.758144], [2.993644, 2.841486, 5.758144], [0.0, 0.0, -0.0], [2.8415, 2.8415, -0.0], [0.0, 0.0, 3.838762], [2.8415, 2.8415, 3.838762], [2.835593, -1.3e-05, 1.919381], [0.005907, 2.841487, 1.919381], [2.847407, 1.3e-05, 5.758144], [-0.005907, 2.841513, 5.758144]]}}, {"material": "BaTiO₃", "is_an_ordered_model_of_an_alloy": false, "strains_along_the_cell_vectors_in_the_plane_percent": [0.6, 0.6], "principal_strains_in_the_plane_percent": [0.6, 0.6], "strain_along_the_growth_percent": -0.43, "mean_bonds_A": {"Ti–O": 2.002}, "mean_B_O_B_angles_degrees": {"in the plane": 179.9, "across the plane": 179.9}, "electronic_permittivity_r2scan": 6.05, "share_of_exact_exchange": 0.165, "orbitals_of_the_edges_r2scan": {"valence": {"O 2p": 1.0}, "conduction": {"Ti 3d": 1.0}}, "gap_eV": {"r²SCAN": 2.133, "HSE06": 3.183, "dielectric-dependent hybrid": 3.165, "that hybrid with spin–orbit coupling": 3.153}, "structure_before_relaxing_A": {"symbols": ["O", "O", "O", "O", "O", "O", "O", "O", "O", "O", "O", "O", "Ti", "Ti", "Ti", "Ti", "Ba", "Ba", "Ba", "Ba"], "cell": [[5.683, 0.0, 0.0], [0.0, 5.683, 0.0], [0.0, 0.0, 7.959291]], "positions": [[1.278675, 1.562825, -0.199005], [4.120175, 1.278675, 0.199005], [1.562825, 4.404325, -0.199005], [4.404325, 4.120175, 0.199005], [0.284118, 0.0, 1.989823], [2.557382, 2.8415, 1.989823], [1.278675, 1.562825, 4.17865], [4.120175, 1.278675, 3.780641], [1.562825, 4.404325, 4.17865], [4.404325, 4.120175, 3.780641], [-0.284118, 0.0, 5.969469], [3.125618, 2.8415, 5.969469], [0.0, 0.0, 0.0], [2.8415, 2.8415, 0.0], [0.0, 0.0, 3.979646], [2.8415, 2.8415, 3.979646], [2.8415, 0.0, 1.989823], [0.0, 2.8415, 1.989823], [2.8415, 0.0, 5.969469], [0.0, 2.8415, 5.969469]]}, "structure_after_relaxing_A": {"symbols": ["O", "O", "O", "O", "O", "O", "O", "O", "O", "O", "O", "O", "Ti", "Ti", "Ti", "Ti", "Ba", "Ba", "Ba", "Ba"], "cell": [[5.683, 0.0, 0.0], [0.0, 5.683, 0.0], [0.0, 0.0, 7.953624]], "positions": [[1.420207, 1.421331, 7.95197], [4.261707, 1.420169, 0.001654], [1.421293, 4.262831, 7.95197], [4.262793, 4.261669, 0.001654], [0.002116, 0.000117, 1.988406], [2.839384, 2.841617, 1.988406], [1.420207, 1.421331, 3.978466], [4.261707, 1.420169, 3.975158], [1.421293, 4.262831, 3.978466], [4.262793, 4.261669, 3.975158], [5.680884, -0.000117, 5.965218], [2.843616, 2.841383, 5.965218], [-0.0, -0.0, 0.0], [2.8415, 2.8415, 0.0], [-0.0, -0.0, 3.976812], [2.8415, 2.8415, 3.976812], [2.84165, -0.000128, 1.988406], [-0.00015, 2.841372, 1.988406], [2.84135, 0.000128, 5.965218], [0.00015, 2.841628, 5.965218]]}}], "superlattice": {"thicknesses_A": {"BaTiO₃": 21.9, "SrTiO₃": 25.0}, "atoms_held": [1, 3, 6, 8, 11, 14, 17, 20, 23, 26, 29, 31, 34, 36, 39, 42, 45, 48, 51, 53, 56, 59, 63, 66, 70, 73, 76, 79, 82, 85, 89, 92, 95, 98, 102, 105, 108, 111, 115, 118], "structure_before_relaxing_A": {"symbols": ["O", "O", "O", "O", "O", "O", "O", "O", "O", "O", "O", "O", "O", "O", "O", "O", "O", "O", "O", "O", "O", "O", "O", "O", "O", "O", "O", "O", "O", "O", "O", "O", "O", "Ti", "Ti", "Ti", "Ti", "Ti", "Ti", "Ti", "Ti", "Ti", "Ti", "Ti", "Ba", "Ba", "Ba", "Ba", "Ba", "Ba", "Ba", "Ba", "Ba", "Ba", "Ba", "O", "O", "O", "O", "O", "O", "O", "O", "O", "O", "O", "O", "O", "O", "O", "O", "O", "O", "O", "O", "O", "O", "O", "O", "O", "O", "O", "O", "O", "O", "O", "O", "O", "O", "O", "O", "O", "O", "O", "Ti", "Ti", "Ti", "Ti", "Ti", "Ti", "Ti", "Ti", "Ti", "Ti", "Ti", "Ti", "Ti", "Sr", "Sr", "Sr", "Sr", "Sr", "Sr", "Sr", "Sr", "Sr", "Sr", "Sr", "Sr", "Sr"], "cell": [[5.683, 0.0, 0.0], [0.0, 5.683, 0.0], [0.0, 0.0, 46.824422]], "positions": [[1.420207, 1.421331, 46.822768], [1.420207, 1.421331, 7.95197], [1.420207, 1.421331, 15.905594], [4.261707, 1.420169, 7.955278], [4.261707, 1.420169, 15.908902], [1.421293, 4.262831, 46.822768], [1.421293, 4.262831, 7.95197], [1.421293, 4.262831, 15.905594], [4.262793, 4.261669, 7.955278], [4.262793, 4.261669, 15.908902], [0.002116, 0.000117, 1.988406], [0.002116, 0.000117, 9.94203], [0.002116, 0.000117, 17.895654], [2.839384, 2.841617, 1.988406], [2.839384, 2.841617, 9.94203], [2.839384, 2.841617, 17.895654], [1.420207, 1.421331, 3.978466], [1.420207, 1.421331, 11.93209], [1.420207, 1.421331, 19.885714], [4.261707, 1.420169, 3.975158], [4.261707, 1.420169, 11.928782], [4.261707, 1.420169, 19.882406], [1.421293, 4.262831, 3.978466], [1.421293, 4.262831, 11.93209], [1.421293, 4.262831, 19.885714], [4.262793, 4.261669, 3.975158], [4.262793, 4.261669, 11.928782], [4.262793, 4.261669, 19.882406], [5.680884, 5.682883, 5.965218], [5.680884, 5.682883, 13.918842], [2.843616, 2.841383, 5.965218], [2.843616, 2.841383, 13.918842], [2.843616, 2.841383, 21.872466], [0.0, -0.0, -0.0], [0.0, -0.0, 7.953624], [0.0, -0.0, 15.907248], [2.8415, 2.8415, 7.953624], [2.8415, 2.8415, 15.907248], [0.0, -0.0, 3.976812], [0.0, -0.0, 11.930436], [0.0, -0.0, 19.88406], [2.8415, 2.8415, 3.976812], [2.8415, 2.8415, 11.930436], [2.8415, 2.8415, 19.88406], [2.84165, 5.682872, 1.988406], [2.84165, 5.682872, 9.94203], [2.84165, 5.682872, 17.895654], [5.68285, 2.841372, 1.988406], [5.68285, 2.841372, 9.94203], [5.68285, 2.841372, 17.895654], [2.84135, 0.000128, 5.965218], [2.84135, 0.000128, 13.918842], [0.00015, 2.841628, 5.965218], [0.00015, 2.841628, 13.918842], [0.00015, 2.841628, 21.872466], [1.420676, 1.420821, 23.690223], [1.420676, 1.420821, 31.367748], [1.420676, 1.420821, 39.045273], [4.262176, 1.420679, 23.89347], [4.262176, 1.420679, 31.570995], [4.262176, 1.420679, 39.24852], [4.262176, 1.420679, 0.101623], [1.420824, 4.262321, 23.690223], [1.420824, 4.262321, 31.367748], [1.420824, 4.262321, 39.045273], [4.262324, 4.262179, 23.89347], [4.262324, 4.262179, 31.570995], [4.262324, 4.262179, 39.24852], [4.262324, 4.262179, 0.101623], [0.152144, 1.4e-05, 25.711228], [0.152144, 1.4e-05, 33.388753], [0.152144, 1.4e-05, 41.066278], [2.689356, 2.841514, 25.711228], [2.689356, 2.841514, 33.388753], [2.689356, 2.841514, 41.066278], [1.420676, 1.420821, 27.732233], [1.420676, 1.420821, 35.409758], [1.420676, 1.420821, 43.087283], [4.262176, 1.420679, 27.528986], [4.262176, 1.420679, 35.206511], [4.262176, 1.420679, 42.884036], [1.420824, 4.262321, 27.732233], [1.420824, 4.262321, 35.409758], [1.420824, 4.262321, 43.087283], [4.262324, 4.262179, 27.528986], [4.262324, 4.262179, 35.206511], [4.262324, 4.262179, 42.884036], [5.530856, 5.682986, 21.872466], [5.530856, 5.682986, 29.549991], [5.530856, 5.682986, 37.227516], [5.530856, 5.682986, 44.905041], [2.993644, 2.841486, 29.549991], [2.993644, 2.841486, 37.227516], [2.993644, 2.841486, 44.905041], [0.0, 0.0, 23.791847], [0.0, 0.0, 31.469372], [0.0, 0.0, 39.146897], [2.8415, 2.8415, 23.791847], [2.8415, 2.8415, 31.469372], [2.8415, 2.8415, 39.146897], [2.8415, 2.8415, 0.0], [0.0, 0.0, 27.630609], [0.0, 0.0, 35.308134], [0.0, 0.0, 42.985659], [2.8415, 2.8415, 27.630609], [2.8415, 2.8415, 35.308134], [2.8415, 2.8415, 42.985659], [2.835593, 5.682987, 25.711228], [2.835593, 5.682987, 33.388753], [2.835593, 5.682987, 41.066278], [0.005907, 2.841487, 25.711228], [0.005907, 2.841487, 33.388753], [0.005907, 2.841487, 41.066278], [2.847407, 1.3e-05, 21.872466], [2.847407, 1.3e-05, 29.549991], [2.847407, 1.3e-05, 37.227516], [2.847407, 1.3e-05, 44.905041], [5.677093, 2.841513, 29.549991], [5.677093, 2.841513, 37.227516], [5.677093, 2.841513, 44.905041]]}, "structure_after_relaxing_A": {"symbols": ["O", "O", "O", "O", "O", "O", "O", "O", "O", "O", "O", "O", "O", "O", "O", "O", "O", "O", "O", "O", "O", "O", "O", "O", "O", "O", "O", "O", "O", "O", "O", "O", "O", "Ti", "Ti", "Ti", "Ti", "Ti", "Ti", "Ti", "Ti", "Ti", "Ti", "Ti", "Ba", "Ba", "Ba", "Ba", "Ba", "Ba", "Ba", "Ba", "Ba", "Ba", "Ba", "O", "O", "O", "O", "O", "O", "O", "O", "O", "O", "O", "O", "O", "O", "O", "O", "O", "O", "O", "O", "O", "O", "O", "O", "O", "O", "O", "O", "O", "O", "O", "O", "O", "O", "O", "O", "O", "O", "O", "Ti", "Ti", "Ti", "Ti", "Ti", "Ti", "Ti", "Ti", "Ti", "Ti", "Ti", "Ti", "Ti", "Sr", "Sr", "Sr", "Sr", "Sr", "Sr", "Sr", "Sr", "Sr", "Sr", "Sr", "Sr", "Sr"], "cell": [[5.683, 0.0, 0.0], [0.0, 5.683, 0.0], [0.0, 0.0, 46.824422]], "positions": [[1.37295, 1.395145, 46.765844], [1.420207, 1.421331, 7.95197], [1.483817, 1.445319, 15.911514], [4.261707, 1.420169, 7.955278], [4.328122, 1.396634, 15.917019], [1.372827, 4.287718, 46.765846], [1.421293, 4.262831, 7.95197], [1.484036, 4.237542, 15.911526], [4.262793, 4.261669, 7.955278], [4.328123, 4.286121, 15.917002], [0.022867, 8e-05, 1.990101], [0.002116, 0.000117, 9.94203], [0.013829, 2.3e-05, 17.90336], [2.83729, 2.841601, 1.994317], [2.839384, 2.841617, 9.94203], [2.840668, 2.841322, 17.899101], [1.486159, 1.446591, 3.982666], [1.420207, 1.421331, 11.93209], [1.386149, 1.382671, 19.920557], [4.328763, 1.394718, 3.973015], [4.261707, 1.420169, 11.928782], [4.201683, 1.435328, 19.896503], [1.486054, 4.23673, 3.982616], [1.421293, 4.262831, 11.93209], [1.387214, 4.300954, 19.920904], [4.328693, 4.28879, 3.973024], [4.262793, 4.261669, 11.928782], [4.202659, 4.245686, 19.895955], [5.700173, 5.683077, 5.972477], [5.680884, 5.682883, 13.918842], [2.864324, 2.841596, 5.973941], [2.843616, 2.841383, 13.918842], [2.84506, 2.841587, 21.846676], [0.129308, -0.000304, -0.006488], [0.0, 0.0, 7.953624], [-0.108698, 5e-05, 15.914334], [2.8415, 2.8415, 7.953624], [2.730549, 2.841412, 15.91532], [-0.110471, -0.000185, 3.977186], [0.0, 0.0, 11.930436], [0.133834, -1.8e-05, 19.896114], [2.728269, 2.841339, 3.976938], [2.8415, 2.8415, 11.930436], [2.972252, 2.841235, 19.895578], [2.850932, 5.682798, 1.988238], [2.84165, 5.682872, 9.94203], [2.851724, 5.68266, 17.90507], [5.695338, 2.841224, 1.987514], [5.68285, 2.841372, 9.94203], [5.690917, 2.841552, 17.901365], [2.824107, -7.9e-05, 5.980485], [2.84135, 0.000128, 13.918842], [-0.018299, 2.841398, 5.979926], [0.00015, 2.841628, 13.918842], [0.057118, 2.84076, 21.849778], [1.401033, 1.384082, 23.765817], [1.420676, 1.420821, 31.367748], [1.460347, 1.437766, 39.051323], [4.214333, 1.433307, 23.862896], [4.262176, 1.420679, 31.570995], [4.299538, 1.404645, 39.246802], [4.216234, 1.444998, -0.005934], [1.40414, 4.299815, 23.766089], [1.420824, 4.262321, 31.367748], [1.460456, 4.245291, 39.051376], [4.216175, 4.247044, 23.863038], [4.262324, 4.262179, 31.570995], [4.299641, 4.278164, 39.246849], [4.216198, 4.238165, -0.005877], [0.104343, 8.3e-05, 25.716398], [0.152144, 1.4e-05, 33.388753], [0.12659, -1.4e-05, 41.066904], [2.728204, 2.840984, 25.715296], [2.689356, 2.841514, 33.388753], [2.701672, 2.841399, 41.069956], [1.457154, 1.441583, 27.723917], [1.420676, 1.420821, 35.409758], [1.379343, 1.398736, 43.056809], [4.298638, 1.403324, 27.549729], [4.262176, 1.420679, 35.206511], [4.21941, 1.441196, 42.917772], [1.457983, 4.241898, 27.723339], [1.420824, 4.262321, 35.409758], [1.378932, 4.283653, 43.05674], [4.299415, 4.278043, 27.549601], [4.262324, 4.262179, 35.206511], [4.219086, 4.242094, 42.917686], [5.581355, 5.682815, 21.840492], [5.568099, 5.682764, 29.555935], [5.530856, 5.682986, 37.227516], [5.546181, 5.683021, 44.910827], [3.010441, 2.841531, 29.55471], [2.993644, 2.841486, 37.227516], [2.836174, 2.841635, 44.904178], [0.148281, -0.000258, 23.791697], [0.0, 0.0, 31.469372], [-0.125409, -7e-05, 39.159728], [2.967702, 2.841796, 23.803795], [2.8415, 2.8415, 31.469372], [2.722603, 2.841458, 39.140041], [2.983434, 2.841304, -0.002606], [-0.138926, -0.000297, 27.625506], [0.0, 0.0, 35.308134], [0.142326, -0.000193, 42.997972], [2.711574, 2.841431, 27.644167], [2.8415, 2.8415, 35.308134], [2.973827, 2.841438, 42.980716], [2.832007, 5.682497, 25.714423], [2.835593, 5.682987, 33.388753], [2.832995, 5.68299, 41.060989], [0.004677, 2.840496, 25.724931], [0.005907, 2.841487, 33.388753], [0.015042, 2.841405, 41.072652], [2.951816, -0.001061, 21.849021], [2.795592, 2e-05, 29.567916], [2.847407, 1.3e-05, 37.227516], [2.948072, -0.000228, 44.900839], [5.629265, 2.841364, 29.565801], [5.677093, 2.841513, 37.227516], [5.793708, 2.841052, 44.909862]]}}, "run_times": ["r²SCAN relaxation of a strained layer in the DFT code, 4 runs (20 atoms): 17 to 57 s each on 16 vCPUs (AMD EPYC, Intel Xeon).", "r²SCAN bands and permittivity of a strained layer in the DFT code, 2 runs (20 atoms): 71 to 148 s each on 16 vCPUs (AMD EPYC, Intel Xeon).", "r²SCAN, HSE06, dielectric-dependent hybrid and spin–orbit levels of a strained layer in the DFT code, 2 runs (20 atoms): 79 to 116 s each on 16 vCPUs (AMD EPYC).", "r²SCAN relaxation of the superlattice (120 atoms): 343 s on 16 vCPUs (Intel Xeon)."]}